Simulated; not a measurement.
{"formula": "Rh2WGa", "space_group": "P4/mmm", "property": "orbital make-up of the electronic states", "method": {"name": "r²SCAN, with Löwdin's projections of the states", "program": "our DFT code", "known_error": "In our tests on 61 crystals, our DFT code and VASP agreed within 0.05 eV on a centre and 1 point on a share nine times in ten, but another choice of orbitals often changes a share by 10 to 60% of itself, and typically moves a centre by 0.1 eV, or by 0.3 for an early metal's d and 0.7 for a metal's p."}, "notes": ["Our DFT code projects the states on free atoms' orbitals, made orthogonal by Löwdin's method, and our own script averages over energy, so counts and shares are approximate.", "A shell's centre is the mean energy of the middle 80% of its filled states, over all its element's atoms, and its marks are the means around their 10% and 90% points. Its count includes its share of the bonds, so a formally empty shell has one too.", "Energies are from the Fermi level, and states are counted down to −12 eV, or −17 for W 5d, Ga 4s and Ga 4p. A shell may have gaps between its marks, so its centre is a mean and needn't be a level. Weight in a distant band can pull a mark far out, and the centre too.", "Densities of states are of both spins, and are converged to about 5%, except beside narrow peaks and in dips. Those at the Fermi level are averaged over about 0.1 eV, so beside a steep edge they take in its tail.", "The rest of the states lies in shells that aren't named, such as most elements' outer s, or in no orbital, as between the atoms. Most metals' empty p shells aren't projected on, so their neighbours' counts and shares take in part of that weight.", "These states are calculated without spin–orbit coupling, which would split W 5d."], "values": {"filled_shells": {"Rh 4d": {"electrons_per_atom": 8.3, "centre_eV": -3.39, "lower_mark_eV": -5.7, "upper_mark_eV": -1.4}, "W 5d": {"electrons_per_atom": 4.8, "centre_eV": -3.2, "lower_mark_eV": -5.6, "upper_mark_eV": -0.8}, "Ga 4s": {"electrons_per_atom": 1.0, "centre_eV": -8.07, "lower_mark_eV": -10.7, "upper_mark_eV": -3.3}, "Ga 4p": {"electrons_per_atom": 2.2, "centre_eV": -4.75, "lower_mark_eV": -8.8, "upper_mark_eV": -1.5}}, "states_at_the_fermi_level_per_eV_per_atom": 0.34, "mean_states_per_eV_per_atom_in_ranges_from_the_fermi_level": {"−1.5 to 0 eV": 0.56, "−0.3 to 0 eV": 0.3, "0 to 0.3 eV": 0.43, "0 to 1.5 eV": 0.64}, "shares_at_the_fermi_level_percent": {"Rh 4d": 46, "W 5d": 42, "Ga 4p": 6, "Ga 4s": 1, "the rest": 5}, "states_at_the_fermi_level_per_eV_per_atom_of_its_element": {"Rh 4d": 0.31, "W 5d": 0.57, "Ga 4s": 0.013, "Ga 4p": 0.076}}, "structure": {"cell": {"a": 2.815, "c": 7.086}, "sites": [["Rh", "2g", 0, 0, 0.2645], ["W", "1c", 0.5, 0.5, 0], ["Ga", "1d", 0.5, 0.5, 0.5]], "relaxed_in": "r²SCAN", "starting_structure": "a calculated one from the Alexandria database"}, "ground_state": {"method": "r²SCAN", "program": "our DFT code", "energy_above_hull_meV_per_atom": 15, "magnetic_order": "none"}, "notes_on_the_results": {"notes": ["Within 1.5 eV of the Fermi level the density of states, per eV and atom and averaged over about 0.1 eV, is highest (1.10) at −1.45 eV. Within 1.5 eV of the Fermi level it is lowest (0.29) at −0.15 eV."]}, "run_times": {"this_property": ["Our DFT code, r²SCAN single point with density of states (4 atoms, 845 k-points, 5,290-point k-mesh for the density of states): 22 s on 4 vCPUs (AMD EPYC)."]}}